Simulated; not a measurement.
{"formula": "BeO", "space_group": "P6_3mc", "property": "the elastic constants, and the bulk, shear and Young's moduli", "method": {"name": "small strains, starting from the crystal as relaxed in r²SCAN+D4", "program": "our DFT code", "run_in": "r²SCAN+D4", "as_run": ["Our DFT code strained the relaxed crystal, in r²SCAN+D4."], "in_general": "The cell is strained slightly along each independent direction, its atoms are relaxed, and the elastic constants are read from the stresses, in the ground state's own method and magnetic order. The moduli are Hill's means for a dense polycrystal at 0 K. They say how a perfect crystal gives at first, and nothing of when it yields or breaks. Our DFT code, VASP or ABINIT gives the forces and stresses, and our own scripts fit the constants to them. Outside our DFT code they also relax the atoms, and they correct VASP's stress for its cutoff."}, "notes": ["Our DFT code strained the relaxed crystal, in r²SCAN+D4."], "values": {"bulk_modulus_in_GPa": 228, "shear_modulus_in_GPa": 170, "Young's_modulus_in_GPa": 408}, "structure": {"cell": {"a": 2.683, "c": 4.358}, "sites": [["Be", "2b", "1/3", "2/3", 0], ["O", "2b", "1/3", "2/3", 0.3776]], "relaxed_in": "r²SCAN+D4", "starting_structure": "a measured one from the Crystallography Open Database"}, "notes_on_the_results": {"notes": ["Elastic constants in GPa (atoms relaxed under strains of about 1%, x along a and y in the plane of a and b): C₁₁ = 469, C₁₂ = 127, C₁₃ = 87.1, C₃₃ = 509, C₄₄ = 151.", "A polycrystal, by Hill's mean: bulk modulus 228 GPa, shear modulus 170 GPa, Young's modulus 408 GPa, Poisson's ratio 0.20.", "A scan of these strained cells with the program dftd4 found no sharp step in D4."]}, "run_times": {"this_calculation": ["Our DFT code, r²SCAN+D4 relaxation in a fixed cell for the elastic constants, 5 runs (4 atoms, 847 k-points): from 3 s (3 steps) to 18 s (4 steps) on 4 vCPUs (Intel Xeon), summing to 45 s.", "dftd4, D4 dispersion coefficients under strain (4 atoms): 2 s on 4 vCPUs (AMD EPYC).", "Together these used 3.1 vCPU-minutes."]}}